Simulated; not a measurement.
{"formula": "KNaLaTaO5", "space_group": "P4/nmm", "property": "large polarons", "method": {"name": "r²SCAN, by Fröhlich's model and Feynman's solution of it, from the band masses, the Born charges and the vibrations at Γ", "program": "dft", "known_error": "In our tests on six simple semiconductors and halides, the electrons' coupling lay within 20% of the value that follows from measurements in five (listed by Devreese, arXiv:cond-mat/0004497) and was half of it in CuCl (whose measured phonon we took from memory), and holes, edges of d or f bands and compounds of Pb, Bi or Po weren't tested."}, "notes": ["Spin–orbit coupling is left out. Where an edge is made of the levels of Ta, other than s levels, it can change that carrier's mass severalfold, and the other values change with the mass.", "Masses are in electron masses, at the polar phonons' energy from each band edge, and α is the Fröhlich coupling. The model leaves out short-range forces, which can trap a carrier whatever its α.", "The remaining notes are on the crystal's structure and ground state.", "In a wide-gap oxide of Ti, V, Nb, Ta, Mo or W, the gap in r²SCAN is typically 0 to 15% below the measured edge of absorption, by our tests."], "caution": "Some of these results are doubtful; see the notes after them.", "values": {"electron_frohlich_coupling": 4.05, "electron_polaron_binding_meV": 211, "electron_polaron_mass_m_e": 2.7, "hole_frohlich_coupling": 7.48, "hole_polaron_binding_meV": null, "hole_polaron_mass_m_e": null, "mean_longitudinal_polar_phonon_meV": 50}, "structure": {"origin_choice": 2, "cell": {"a": 5.801, "c": 8.272}, "sites": [["K", "2a", 0.75, 0.25, 0], ["Na", "2c", 0.25, 0.25, 0.2408], ["La", "2b", 0.75, 0.25, 0.5], ["Ta", "2c", 0.25, 0.25, 0.7463], ["O", "2c", 0.25, 0.25, 0.9684], ["O", "8j", 0.0218, 0.0218, 0.6763]], "relaxed_in": "r²SCAN", "starting_structure": "a calculated one from the Materials Project"}, "ground_state": {"method": "r²SCAN", "program": "dft", "energy_above_hull_meV_per_atom": 0, "magnetic_order": "none"}, "notes_on_the_results": {"notes": ["ε∞ is 3.29 and ε₀ is 13.0, and 1/ε∞ − 1/ε₀, as a mean over directions, is 0.227. The longitudinal polar modes that screen most lie between 20 and 92 meV. One mean stands for them only roughly.", "Electrons, at Z: the conductivity mass is 1.0, and α uses ⟨√m⟩² = 1.0. Summed over the polar modes, α is 4.05, and with a mean phonon of 49 meV the length √(ħ/2mω) is 8.7 Å. The polaron is bound by 211 meV, and its mass is 2.7.", "Holes, at R: the conductivity mass is 2.2, and α uses ⟨√m⟩² = 3.3, over 2 bands. Summed over the polar modes, α is 7.48, and with a mean phonon of 47 meV the length √(ħ/2mω) is 5.0 Å. The polaron is bound by 414 meV, and its mass is 330. With the band's anisotropy, the coupling is taken to add to the polaron's mass as α = 10.59 would in a round band. The bands' mixing, which is left out, would make the polaron heavier. By direction and band, the masses run from about 1.0 to 98 or more, so one mass stands for them only roughly. The polaron's binding and mass count as no value, since so strongly coupled a carrier may well trap itself and hop, which a large polaron's model doesn't describe."]}, "run_times": {"this_property": ["r²SCAN DFPT Γ-point phonons, permittivity and Born charges with their ground state (18 atoms, 36 k-points, further k-points of its own for the field's response): 2.6 min on 4 vCPUs (Intel Xeon Platinum 8175M).", "r²SCAN single point with band energies, 2 runs (18 atoms, 36 k-points): 8 s (bands at 49 k-points) and 9 s (bands at 56 k-points) on 16 vCPUs (AMD EPYC).", "r²SCAN single point with band energies, 3 runs (18 atoms, 36 k-points): from 9 s (bands at 1 k-point) to 10 s (bands at 9 k-points) on 4 vCPUs (AMD EPYC), summing to 29 s.", "Together these used 17 vCPU-minutes."]}}